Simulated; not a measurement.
{"formula": "YAgS2", "space_group": "P3m1", "property": "spin–orbit splittings at the band edges", "method": {"name": "r²SCAN with spin–orbit coupling", "program": "dft", "known_error": "In our tests on 11 semiconductors with no atom heavier than tellurium, r²SCAN's split-off energies were typically 5% under the measured ones (in Carrier and Wei, arXiv:cond-mat/0403409), while its gaps are usually too narrow, and its spin splittings have had only one test against measurement (Sakano et al., arXiv:1205.3005)."}, "notes": ["The bands, and so the gap, were made self-consistent with spin–orbit coupling, with no atom moved.", "Coordinates of k are in the reciprocal axes of the conventional cell.", "The remaining notes are on the crystal's structure and ground state.", "r²SCAN puts Cu's and Ag's filled d levels too high, so such a compound's gap is typically 0.6 to 1.1 eV too narrow, and can close."], "caution": "The crystal's structure or ground state is in some doubt; see the notes after the results.", "values": {"r²SCAN_gap_without_the_coupling_eV": 2.51, "r²SCAN_gap_with_the_coupling_eV": 2.49, "valence_top_at": "near k = (0.09, 0.08, 0)", "conduction_bottom_at": "L", "valence_spin_splitting_meV": 18, "conduction_spin_splitting_meV": 0, "conduction_spin_splitting_coefficient_α_eV_Å": 0.05}, "structure": {"cell": {"a": 4.033, "c": 6.634}, "sites": [["Ag", "1a", 0, 0, 0], ["Y", "1b", "1/3", "2/3", 0.4217], ["S", "1a", 0, 0, 0.6283], ["S", "1c", "2/3", "1/3", 0.1869]], "relaxed_in": "r²SCAN", "starting_structure": "a calculated one from the Open Quantum Materials Database"}, "ground_state": {"method": "r²SCAN", "program": "dft", "energy_above_hull_meV_per_atom": 8, "magnetic_order": "none"}, "notes_on_the_results": {"notes": ["Without the coupling, neither edge is a threefold level that lies clear of the other bands, so no split-off energy is given.", "Spins at the valence edge: the band's two branches lie 18 meV apart. The edge is a valley away from the k-points at which time reversal makes them meet, so it has no linear coefficient. Of such points the band comes nearest to the edge at Γ, 11 meV lower, near which its branches part by 2αk, with α of 0.13 eV Å along [0 0 1] and next to nothing across it.", "Spins at the conduction edge: the band's two branches lie within 1 meV of each other. Near L they part by 2αk, with a linear coefficient α of 0.05 eV Å along [0 1 0] and next to nothing across it. The spins keep mostly to one axis, roughly along [3 2 1]. Their component along it makes up 97% of their squared length, with each direction of k weighted by its splitting squared. The points that are equivalent to it, or nearly, have other axes, and over them all the share is 37%. Rashba's pattern makes up 63% of the spins' squared length, with the same weights.", "The remaining notes are on the crystal's structure and ground state.", "The crystal lies 8 meV per atom above another structure of this formula, one built by analogy with a form of YCuS₂, in space group Pnma."]}, "run_times": {"this_property": ["r²SCAN+SOC single point with band energies (4 atoms, 144 k-points, with a search for the band edges over many further k-points): 9 s on 16 vCPUs (AMD EPYC)."]}}